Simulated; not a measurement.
{"property": "adsorption energy", "adsorbate": "MeOH", "adsorbate_name": "methanol", "adsorbate_formula": "CH4O", "surface": "bare Ru(0001)", "series": ["Adsorption of water and the alcohols, ROH, on bare Ru(0001), changing the group R", "Adsorption of MeOH on the close-packed faces of bare metals, changing the metal", "Adsorption of MeOH on the metals, nitrides and oxides that meet in selective deposition, changing the surface", "Adsorption of MeOH on Ru(0001), changing how the surface is ended"], "definition": "The energy of the slab with one adsorbate, less those of the relaxed clean slab and the free adsorbate, so that a negative one means binding. It has no zero-point, thermal or spin–orbit term.", "method": "Plane-wave PAW DFT, with a dipole correction and Gaussian smearing of 0.2 eV, extrapolated to none. r²SCAN+rVV10 relaxed the slabs at a cutoff of 570 eV with a shifted 2×2 mesh, and their energies are single points with a shifted 3×3 mesh. rev-vdW-DF2, vdW-DF2 and RPBE each relaxed the lowest structure and its references again, with no search of its own (so a looser form may be lower in it) and with the slab scaled to its own lattice, at 510 eV (570 for vdW-DF2). The free adsorbate is in a box, at Γ with 0.01 eV of smearing. The DFT code's cutoffs are the middle of a smooth edge, and its single points have its search for lower electronic states. The slab's runs have no spin.", "slab": "The slab was cut from the bulk crystal, with 4 atomic layers. The lowest 2 are held at the bulk's places. Its cell has 64 Ru, and one adsorbate on one side, which is 0.99 per nm².", "search": "The learned potential PET-MAD with D3 and another learned potential proposed poses from 208 starts and 60 further moves. DFT took a few steps in 10 trials, and went on to relax 4. The search was for the whole molecule, and didn't look for its reactions, whose products may lie much lower. Starts were put in contact, so a barrier may lie between the gas and a structure here.", "known_errors": "Against 16 measured energies of NH₃ and small organic molecules on Cu, Ag, Au and Pt, r²SCAN+rVV10 failed our check. It missed them by 0.22 eV on average (31% of their mean), always binding too strongly, and changes between like cases by 0.22 eV (42%). The other methods' errors in the energies were 11% in rev-vdW-DF2, 34% in vdW-DF2 and 55% in RPBE (4 cases). Against the RPA on its own structures, on Cu, Ru, Mo and TiN, r²SCAN+rVV10 bound molecules more strongly by 0.42 eV on average (44%, in 38 cases), and atoms and radicals by 0.45 eV (12%, in 17). rev-vdW-DF2 did so by 21% and 13%. In 70 random cases, two searches that were at least as thorough as this one differed by over 0.05 eV in five (by up to 1.2 eV, or about 50%), and in a sixth only one of them found a minimum with the molecule whole. So a lower structure is missed in a few per cent or more. In 25 cases, 1.3 to 2 times the area moved the energy by 0.02 eV on average (1%), and 0.19 at most. On ten metallic faces two more held layers moved CO's and O's energies by 0.06 eV on average (2%), and by 0.13 at most.", "adsorption_energy_eV": {"r²SCAN+rVV10": -0.91, "rev-vdW-DF2": -0.76, "vdW-DF2": -0.58, "RPBE": -0.19}, "agreement": "The 4 functionals agree on the sign. They span 0.72 eV, or 79% of r²SCAN+rVV10's value.", "in_r²SCAN+rVV10": {"geometry": {"about": "A bond here is a distance within 0.4 Å of the sum of two covalent radii, or 0.3 Å with H.", "binding": "Its O is bonded to 1 Ru of the surface.", "bonds_to_the_surface": {"adsorbate O (which had bonds to 1 C and 1 H) to surface Ru": {"ang": [2.23], "bond_index_ICOBI": [0.22]}}, "height_of_its_lowest_O_over_the_outermost_Ru_ang": 2.27, "its_most_changed_bonds_free_and_adsorbed_ang": {"C–O": [[1.42, 1.442]], "O–H": [[0.96, 0.968]], "C–H": [[1.095, 1.089], [1.088, 1.091], [1.095, 1.095]]}, "angles_free_and_adsorbed_deg": {"at its bonded O": [[108.1], [109.3]]}, "largest_move_in_the_slab_but_for_H_ang": {"Ru": 0.04}, "shortest_distance_to_its_periodic_images_ang": 7.99}, "parts_of_the_energy_eV": {"straining_the_slab": 0.03, "straining_the_adsorbate": 0.02, "joining_the_two_in_those_shapes": -0.96}, "rVV10's_term_within_the_whole_eV": -0.25, "bader_charges_e": {"net_on_the_adsorbate's_atoms": 0.02, "at_its_closest_bonds_before_and_after": {"adsorbate O (which had bonds to 1 C and 1 H)": [-1.11, -1.13], "surface Ru": [-0.06, 0.12]}}, "dipole_of_the_free_adsorbate_debye": 1.6, "work_function_clean_and_covered_eV": [5.15, 4.35], "d_band_centre_of_the_clean_site_from_the_fermi_level_eV": {"Ru": -1.59}, "vibrations": {"about": "Harmonic and unscaled. The slab is fixed but for atoms bonded to the adsorbate (unless 6.5 or more times as heavy as their partner), so some modes are partly the slab's. The zero-point change is with all of it fixed. The adsorbed list has only modes with over 12% of their kinetic energy on the adsorbate. Modes against the surface are rough, and those under 100 cm⁻¹ aren't listed.", "free_per_cm": [3829, 3113, 3035, 2982, 1507, 1494, 1472, 1373, 1172, 1082, 1041, 301], "adsorbed_per_cm": [3676, 3117, 3080, 2987, 1478, 1468, 1447, 1332, 1159, 1066, 984, 489, 298, 212, 198, 159, 143], "change_of_zero_point_energy_on_adsorption_eV": 0.05}, "structure": {"about": "In Å, from the slab's nearest atom, with z along the outward normal.", "cell_ang": [[10.788, 0.0, 0.0], [-5.394, 9.343, 0.0], [0.0, 0.0, 23.0]], "adsorbate": ["C -0.95 -0.48 3.05", "O 0.11 0.05 2.23", "H -1.91 -0.02 2.79", "H -1.00 -1.55 2.83", "H -0.71 -0.32 4.10", "H 0.20 1.00 2.41"], "nearest_atoms_of_the_slab": ["Ru 0.00 0.00 0.00", "Ru -2.72 0.01 -0.05", "Ru -1.35 -2.36 -0.05", "Ru 1.37 2.36 -0.05", "Ru -1.35 2.36 -0.05", "Ru 2.72 0.01 -0.05", "Ru 1.36 -2.35 -0.05", "Ru -4.04 -2.33 -0.04", "Ru -4.04 2.34 -0.04", "Ru 0.01 -4.66 -0.04"]}}, "as_the_other_functionals_relaxed_it": {"rev-vdW-DF2": {"lattice_longer_by_percent": 0.5, "bond_from_its_O_to_Ru_ang": 2.25}, "vdW-DF2": {"lattice_longer_by_percent": 3.6, "bond_from_its_O_to_Ru_ang": 2.37}, "RPBE": {"lattice_longer_by_percent": 1.4, "bond_from_its_O_to_Ru_ang": 2.39}}, "orbital_levels_from_the_vacuum_eV": {"about": "An empty level within 1.2 eV of the vacuum is left out.", "r²SCAN+rVV10": {"free_adsorbate": {"highest_filled": -6.6}}}, "runs_below": "They are those on the slab with its adsorbate, and any that ran out of memory. The references' had like inputs, and are left out with their warnings. The first steps were stopped after six on purpose, which the DFT code can call a failure.", "run_times": ["relaxations with a learned potential, and not DFT, 2 runs (70 atoms): 1 to 13 s each on one shared H100.", "anneals by molecular dynamics, and relaxations with a learned potential, and not DFT (70 atoms): 34 s on one shared H100.", "search for poses with the learned potential PET-MAD-S 1.6.0 and D3 (70 atoms): 722 s on 16 vCPUs (AMD EPYC).", "r²SCAN+rVV10 first steps from several poses in the DFT code, 3 runs (70 atoms): 265 to 573 s each on 8 vCPUs (AMD EPYC).", "r²SCAN+rVV10 relaxation, 4 runs (70 atoms): 63 to 337 s each on 8 vCPUs (AMD EPYC).", "r²SCAN+rVV10 forces at displaced structures, for vibrations, in the DFT code (70 atoms): 1,988 s on 8 vCPUs (AMD EPYC).", "r²SCAN+rVV10 single point (70 atoms): 472 s on 8 vCPUs (AMD EPYC).", "rev-vdW-DF2 relaxation (70 atoms): 128 s on 8 vCPUs (AMD EPYC).", "rev-vdW-DF2 single point (70 atoms): 66 s on 8 vCPUs (AMD EPYC).", "vdW-DF2 relaxation (70 atoms): 219 s on 8 vCPUs (AMD EPYC).", "vdW-DF2 single point (70 atoms): 85 s on 8 vCPUs (AMD EPYC).", "RPBE relaxation (70 atoms): 75 s on 8 vCPUs (AMD EPYC).", "RPBE single point (70 atoms): 61 s on 8 vCPUs (AMD EPYC)."]}